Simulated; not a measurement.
{"formula": "TmPt3", "space_group": "Pm-3m", "property": "relaxed structure and ground state", "method": {"name": "r²SCAN+rVV10", "program": "our DFT code", "spin_orbit_shift_from": {"band gap": "r²SCAN+SOC in VASP"}, "in_general": "The crystal is relaxed with density functional theory in our DFT code, a plane-wave PAW code, using r²SCAN+rVV10, with spin. That is r²SCAN, a meta-GGA functional, with the nonlocal rVV10 term for dispersion forces. DFT starts from a learned potential's guess (PET-MAD or PET-OMat) where that lies near the starting structure, and from the starting structure too where the guess goes far. A few collinear magnetic orders are tried wherever a moment survives, and the relaxation keeps the starting symmetry unless such an order lowers it. All this is at 0 K, for perfectly ordered crystals, without zero-point energy, spin–orbit coupling or a Hubbard U.", "caveats": ["Holding 4f in the core leaves false steps in formation energy. Beyond La's own error against measurement, our sesquioxides in plain r²SCAN are bound too weakly by 0.4 eV for each Pr, 0.25 for Nd and 0.1 for Sm, and too strongly by up to 0.1 for Tb to Er and 0.2 for Tm.", "The steps are smaller in alloys. The energy above competing phases mostly cancels these steps. A frozen 4f shell overstates the lanthanides' contraction. In our r²SCAN tests against measured cells, insulators' volumes were typically 2% too large with Pr or Nd and 1 to 2% too small with Dy to Tm, against 0.5% too large with Y, La or Lu.", "Our PAW files hold the 4f electrons of Tm in the core, as those of a trivalent ion, so its 4f moments and levels are left out unless a method treats that shell by name."]}, "notes": ["Tm is calculated as trivalent, with its 4f electrons held in the core, so their moment and levels are left out. Its PAW file is pslibrary's, regenerated by Quantum ESPRESSO 7.5's atomic code with an added f projector that was set by agreement with VASP.", "Holding 4f in the core leaves false steps in formation energy. Beyond La's own error against measurement, our sesquioxides in plain r²SCAN are bound too weakly by 0.4 eV for each Pr, 0.25 for Nd and 0.1 for Sm, and too strongly by up to 0.1 for Tb to Er and 0.2 for Tm. Gd's and Lu's, with 4f in the valence, are 0.15 and 0.2 too weak on that scale. The steps are smaller in alloys. The energy above competing phases mostly cancels these steps. A frozen 4f shell overstates the lanthanides' contraction. In our r²SCAN tests against measured cells, insulators' volumes were typically 2% too large with Pr or Nd and 1 to 2% too small with Dy to Tm, against 0.5% too large with Y, La or Lu."], "structure": {"cell": {"a": 4.037}, "sites": [["Tm", "1a", 0, 0, 0], ["Pt", "3c", 0, 0.5, 0.5]], "relaxed_in": "r²SCAN+rVV10", "starting_structure": "a measured one from the Crystallography Open Database", "before_relaxation": {"space_group": "Pm-3m", "cell": {"a": 4.04}, "sites": [["Tm", "1a", 0, 0, 0], ["Pt", "3c", 0, 0.5, 0.5]]}}, "values": {"volume_Å3_per_atom": 16.45, "density_g_per_cm3": 19.03, "band_gap_eV": 0.0, "band_gap_with_spin_orbit_eV": 0.0, "magnetic_order_without_4f_moments": "none"}, "measured": ["Measured at an unlisted temperature: a = 4.040 Å (Erdmann and Keller, Journal of Solid State Chemistry 7, 40, 1973; COD 1523571). The relaxed volume is 0.2% smaller."], "notes_on_the_results": {"notes": ["Relaxed TmPt₃: space group Pm-3m, 4 atoms in the primitive cell, 16.45 Å³ per atom, 19.03 g/cm³", "Neighbours: Tm has 12 Pt at 2.85 Å [cuboctahedron]. Pt has 4 Tm at 2.85 Å and 8 Pt at 2.85 Å [cuboctahedron].", "Formation energy: −1.181 eV per atom, from hcp Tm (space group P6_3/mmc; taken without spin, though weak 5d moments would lower it by about 25 meV per atom) and fcc Pt (space group Fm-3m).", "Magnetism: no moments. No lower state came from starting with parallel spins. Tm's 4f moment is left out, since its 4f electrons are held in the core.", "Band gap (r²SCAN+rVV10): none, so it is a metal. The density of states at the Fermi level, averaged over about 0.1 eV, is 0.71 per eV per atom.", "In VASP's r²SCAN it is a metal with spin–orbit coupling and without it. The coupling raises the density of states at the Fermi level by 0.02 per eV per atom, which would take the value in our DFT code's r²SCAN+rVV10 to 0.73.", "In VASP's r²SCAN the coupling raises the formation energy by 0.037 eV per atom, which would take the value in our DFT code's r²SCAN+rVV10 to −1.144."]}, "run_times": {"this_calculation": ["Our DFT code, r²SCAN+rVV10 single point, 4 runs (4 atoms): from 4 s (128 k-points, spin-polarised) to 5 s (500 k-points, spin-polarised, light settings) on 4 vCPUs (AMD EPYC), summing to 17 s.", "Our DFT code, r²SCAN+rVV10 relaxation (4 atoms, 9×9×9 k-mesh, 5 steps): 14 s on 4 vCPUs (AMD EPYC).", "Our DFT code, r²SCAN+rVV10 relaxation (4 atoms, 3,456 k-points, 5 steps): 7 s on 16 vCPUs (AMD EPYC).", "Our DFT code, r²SCAN+rVV10 single point with band energies (4 atoms, 686 k-points, bands at 140 k-points): 6 s on 4 vCPUs (AMD EPYC)."]}}